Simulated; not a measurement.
{"formula": "C19H16N2O4", "space_group": "P1", "property": "effective masses", "method": {"name": "r²SCAN+rVV10 without spin–orbit coupling or phonons, as the bare bands' conductivity masses, averaged over each edge's carriers at 300 K", "program": "The DFT code and BoltzTraP2 26.3.1"}, "notes": ["A carrier's mass is the harmonic mean over directions.", "The distance to the next band is the least at one k-point, among the states within 0.1 eV of the edge.", "Values are capped at 50 mₑ. A heavier mass is only rough, and the interpolation's noise can make it far too light.", "Coordinates of k are in the reciprocal axes of the conventional cell."], "caution": "The crystal's structure or ground state is in some doubt; see the notes after the results.", "structure": {"cell": {"a": 3.7, "b": 10.17, "c": 10.824, "alpha": 65.52, "beta": 85.98, "gamma": 89.56}, "sites": [["C", "1a", 0, 0, 0], ["C", "1a", 0.0036, 0.3244, 0.6657], ["C", "1a", 0.0542, 0.2379, 0.7993], ["C", "1a", 0.1753, 0.9342, 0.4216], ["C", "1a", 0.2201, 0.842, 0.5553], ["C", "1a", 0.3044, 0.5649, 0.0788], ["C", "1a", 0.3289, 0.6192, 0.8356], ["C", "1a", 0.3671, 0.4739, 0.2113], ["C", "1a", 0.3765, 0.7071, 0.5844], ["C", "1a", 0.3977, 0.5214, 0.974], ["C", "1a", 0.4223, 0.7731, 0.3427], ["C", "1a", 0.4388, 0.6033, 0.7215], ["C", "1a", 0.48, 0.6745, 0.4733], ["C", "1a", 0.5521, 0.3853, 0.0112], ["C", "1a", 0.6021, 0.3012, 0.1467], ["C", "1a", 0.7446, 0.1199, 0.6392], ["C", "1a", 0.7934, 0.0333, 0.7754], ["C", "1a", 0.8444, 0.2657, 0.5851], ["C", "1a", 0.9486, 0.0916, 0.858], ["H", "1a", 0.0575, 0.0397, 0.3964], ["H", "1a", 0.0881, 0.4371, 0.6192], ["H", "1a", 0.1341, 0.8753, 0.6356], ["H", "1a", 0.1793, 0.2814, 0.8622], ["H", "1a", 0.1907, -0.007, 0.1685], ["H", "1a", 0.1847, 0.6691, 0.0574], ["H", "1a", 0.1803, 0.7145, 0.8274], ["H", "1a", 0.2959, 0.505, 0.2941], ["H", "1a", 0.5024, 0.7519, 0.2544], ["H", "1a", 0.5891, 0.5087, 0.728], ["H", "1a", 0.6046, 0.5727, 0.4881], ["H", "1a", 0.6333, 0.3433, 0.9367], ["H", "1a", 0.6145, 0.0741, 0.5787], ["H", "1a", 0.6856, 0.3156, 0.3996], ["H", "1a", 0.721, 0.1956, 0.1761], ["H", "1a", 0.7431, 0.854, 0.9247], ["O", "1a", 0.1501, 0.064, 0.0674], ["O", "1a", 0.6878, 0.8935, 0.8267], ["O", "1a", 0.7947, 0.3581, 0.4574], ["O", "1a", 0.9077, 0.8694, 0.0533], ["N", "1a", 0.2724, 0.9011, 0.3165], ["N", "1a", 0.5123, 0.3433, 0.2466]], "relaxed_in": "r²SCAN+rVV10", "starting_structure": "a measured one from the Crystallography Open Database"}, "values": {"electron_mass_mₑ": 7.1, "electron_masses_by_direction_mₑ": {"along a": 3.0, "at 2° from [01−1]": 10, "at 5° from [011]": "over 50"}, "electron_density_of_states_mass_mₑ": 6.4, "effective_density_of_conduction_states_at_300_K_per_cm3": 4.1e+20, "conduction_bottom_at": "zone-boundary point k = (0.5, 0, 0.5)", "distance_to_the_next_conduction_band_eV": 1.43, "hole_mass_mₑ": 6.4, "hole_masses_by_direction_mₑ": {"along a": 2.2, "along b": "over 50", "normal to the ab plane": "over 50"}, "hole_density_of_states_mass_mₑ": 8.2, "effective_density_of_valence_states_at_300_K_per_cm3": 5.9e+20, "valence_top_at": "zone-boundary point k = (0, 0.5, 0.5)", "distance_to_the_next_valence_band_eV": 0.49}, "ground_state": {"method": "r²SCAN+rVV10", "program": "dft", "energy_above_hull_meV_per_atom": 199, "magnetic_order": "none"}, "notes_on_the_results": {"notes": ["Electrons, whose edge lies at the zone-boundary point k = (0.5, 0, 0.5): 3.05 mₑ along a, 10.5 at 2° from [01−1] and 1500 at 5° from [011], with a harmonic mean of 7.08. Their density-of-states mass, with all bands and valleys, is 6.44 mₑ. At the edge's own wavevector, the next band lies 1.50 eV higher. Among the states within 0.1 eV of the edge, that vertical distance falls to about 1.43 eV.", "Holes, whose edge lies at the zone-boundary point k = (0, 0.5, 0.5): 2.16 mₑ along a, 380 along b and 5100 normal to the ab plane, with a harmonic mean of 6.43. Their density-of-states mass, with all bands and valleys, is 8.22 mₑ. At the edge's own wavevector, the next band lies 0.58 eV lower. Among the states within 0.1 eV of the edge, that vertical distance falls to about 0.49 eV.", "The remaining notes are on the crystal's structure and ground state.", "In our tests on crystals of molecules, so narrow a gap in r²SCAN+rVV10 was typically 25 to 40% narrower than HSE06's, which may itself be too narrow."], "on_the_method": {"known_error": "We have no test on crystals of molecules or on bands as narrow as its electrons' and holes', whose masses depend strongly on the functional, and whose real carriers often hop as small polarons."}}, "run_times": {"this_property": ["r²SCAN+rVV10 single point with band energies, 4 runs (41 atoms, 24 k-points): from 11 s (bands at 84 k-points) to 39 s (bands at 320 k-points) on 16 vCPUs (AMD EPYC), summing to 2.0 min.", "BoltzTraP2, band interpolation and Boltzmann transport (41 atoms, 2 bands, 340 irreducible k-points): 2 s on 4 vCPUs (Intel Xeon).", "Together these used 32 vCPU-minutes."]}}